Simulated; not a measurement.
{"formula": "C5H9CuNO5", "space_group": "P-1", "property": "effective masses", "method": {"name": "r²SCAN+rVV10 without spin–orbit coupling or phonons, as the bare bands' conductivity masses, averaged over each edge's carriers at 300 K", "program": "The DFT code and BoltzTraP2 26.3.1"}, "notes": ["A carrier's mass is the harmonic mean over directions.", "The distance to the next band is the least at one k-point, among the states within 0.1 eV of the edge.", "The moments are held in their order, which a real crystal may have lost at 300 K. Another order, even of nearly the same energy, can halve or double a heavy mass.", "Values are capped at 50 mₑ. A heavier mass is only rough, and the interpolation's noise can make it far too light.", "Coordinates of k are in the reciprocal axes of the conventional cell.", "The remaining notes are on the crystal's structure and ground state.", "r²SCAN binds monovalent Cu in oxides too weakly against divalent Cu and the metal, by about 0.1 eV for each Cu atom in our test against measurement. So it makes Cu₂O unstable against CuO and Cu, though the real one is stable.", "Without a U, the gap in r²SCAN+rVV10 of a compound with moments on an open d shell can be several times too narrow.", "r²SCAN+rVV10 can choose the wrong magnetic order, or give one to a crystal that really has none."], "caution": "Some of these results are doubtful; see the notes after them.", "structure": {"cell": {"a": 6.292, "b": 6.958, "c": 9.75, "alpha": 105.77, "beta": 97.47, "gamma": 107.44}, "sites": [["N", "2i", 0.1637, 0.2441, 0.5042], ["H", "2i", 0.1112, 0.7831, 0.3941], ["H", "2i", 0.0247, 0.6649, 0.0984], ["H", "2i", 0.1183, 0.1373, 0.2821], ["H", "2i", 0.1594, 0.2679, 0.7203], ["H", "2i", 0.1036, 0.4758, 0.6679], ["H", "2i", 0.3105, 0.4499, 0.1084], ["H", "2i", 0.4212, 0.1438, 0.5849], ["H", "2i", 0.449, 0.2142, 0.4237], ["H", "2i", 0.4881, 0.5839, 0.4037], ["Cu", "2i", 0.3837, 0.944, 0.8686], ["C", "2i", 0.0321, 0.1788, 0.3708], ["C", "2i", 0.0721, 0.3049, 0.6324], ["C", "2i", 0.1704, 0.7687, 0.0708], ["C", "2i", 0.366, 0.3117, 0.0757], ["C", "2i", 0.4008, 0.2549, 0.5282], ["O", "2i", 0.1727, 0.8363, 0.6538], ["O", "2i", 0.1424, 0.7689, 0.9407], ["O", "2i", 0.2992, 0.1983, 0.9427], ["O", "2i", 0.3454, 0.8723, 0.1735], ["O", "2i", 0.4896, 0.2865, 0.1763]], "relaxed_in": "r²SCAN+rVV10", "starting_structure": "a measured one from the Crystallography Open Database"}, "values": {"electron_mass_mₑ": 26, "electron_masses_by_direction_mₑ": {"along a": 9.6, "at 16° from b": "over 50", "normal to the ab plane": "over 50"}, "electron_density_of_states_mass_mₑ": 14, "effective_density_of_conduction_states_at_300_K_per_cm3": 1.4e+21, "conduction_bottom_at": "zone-boundary point k = (0, 0.5, −0.5)", "distance_to_the_next_conduction_band_of_its_spin_eV": 2.58, "hole_mass_mₑ": "over 50", "hole_masses_by_direction_mₑ": {"along a": 29, "at 9° from c": "over 50", "at 2° from the normal to the ac plane": "over 50"}, "hole_density_of_states_mass_mₑ": 21, "effective_density_of_valence_states_at_300_K_per_cm3": 2.4e+21, "valence_top_at": "Γ", "distance_to_the_next_valence_band_of_its_spin_eV": 0.36}, "ground_state": {"method": "r²SCAN+rVV10", "program": "dft", "energy_above_hull_meV_per_atom": 197, "magnetic_order": "antiferromagnetic"}, "notes_on_the_results": {"notes": ["The conduction band comes within 0.02 eV of its bottom at the zone-boundary point k = (0, 0.5, 0) too.", "Electrons, whose edge lies at the zone-boundary point k = (0, 0.5, −0.5): 9.56 mₑ along a, 78 at 16° from b and over 100000 normal to the ab plane, with a harmonic mean of 25.5. Their band comes within 0.02 eV of that edge at the zone-boundary point k = (0, 0.5, 0), where the gap counts as direct. Their density-of-states mass, with all bands and valleys, is 14.5 mₑ. At the edge's own wavevector, the next band of its spin lies 2.74 eV higher. Among the states within 0.1 eV of the edge, that vertical distance falls to about 2.58 eV.", "The valence band comes within 0.02 eV of its top at the zone-boundary point k = (0, 0.5, 0) too.", "Holes, whose edge lies at Γ: 29.4 mₑ along a, 180 at 9° from c and 4000 at 2° from the normal to the ac plane, with a harmonic mean of 76. Their band comes within 0.02 eV of that edge at the zone-boundary point k = (0, 0.5, 0), where the gap counts as direct. Their density-of-states mass, with all bands and valleys, is 21.0 mₑ. At the edge's own wavevector, the next band of its spin lies 0.49 eV lower. Among the states within 0.1 eV of the edge, that vertical distance falls to about 0.36 eV.", "HSE06 puts the valence top at zone-boundary point k = (0.5, 0, 0), so the holes' masses may differ from these.", "The gap of these bands, 1.48 eV, is well under HSE06's, 3.65, but HSE06 can overstate the gaps of such compounds, so either may be the nearer.", "The remaining notes are on the crystal's structure and ground state.", "Its volume ends 8% smaller than in the measured structure from which it began. The calculation leaves out thermal and zero-point expansion."], "on_the_method": {"known_error": "We have no test on magnets or on crystals of molecules or on bands as narrow as its electrons' and holes', whose masses depend strongly on the functional, and whose real carriers often hop as small polarons."}}, "run_times": {"this_property": ["r²SCAN+rVV10 single point with band energies, 5 runs (42 atoms, 120 k-points, spin-polarised): from 43 s (bands at 74 k-points) to 2.8 min (bands at 320 k-points) on 16 vCPUs, summing to 8.5 min.", "BoltzTraP2, band interpolation and Boltzmann transport (42 atoms, 8 bands, 136 irreducible k-points): 4 s on 4 vCPUs (Intel Xeon).", "Together these used 2.3 vCPU-hours."]}}